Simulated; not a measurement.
{"formula": "Ba2LaSbO6", "space_group": "R-3", "property": "point defect", "of": {"defect": "K on Ba's site"}, "method": {"name": "HSE06 supercell at one k-point, with the atoms held where r²SCAN left them after a search in PBEsol, and corrected for its size", "program": "VASP 6.6.1, with our DFT code for the band gap and the permittivities, and pydefect 0.10.1 for the correction", "known_error": "Only two deep acceptors' levels were checked, which were 0.06 and 0.13 eV deeper than measured; it binds localised holes less deeply than our study in r²SCAN, by up to 2 eV in the widest gaps."}, "notes": ["Charges from +1 to −1 were calculated, in a supercell of 60 atoms whose images lie 10.5 Å apart. There, at one mean-value k-point, away from Γ, VASP relaxed ten defect structures with PBEsol, and then, with r²SCAN, the best at each charge that the defect held. A relaxation stops, often at its first step in the second functional, once it is predicted to gain under 4 meV more in the first or 8 meV in the second, and that gain is counted. One that runs out of steps may have up to 50 meV left. The size correction (after Kumagai and Oba) uses a static permittivity of 20 to 27 by axis.", "VASP then ran HSE06 on three of the defect's structures and on the perfect cell, with the atoms held. Those are the states that were stable in r²SCAN or might become so, and the hybrid hasn't tested any other charge. The valence-band top is the perfect cell's highest level, moved by r²SCAN's step from its k-point to the true top, and the gap of 5.9 eV is HSE06's by our DFT code. These values leave out spin–orbit coupling, which hardly changes the ground state's gap.", "This K has no valence electron left to give once the defect's charge is −1, so at +1 the further holes are on the host's atoms. Only the nearest neighbours are listed, so longer bonds may be left out.", "The remaining notes are on the crystal's structure and ground state.", "The gap in r²SCAN is typically 20 to 30% too narrow, by our tests."], "caution": "Some of these results are doubtful; see the notes after them.", "structure": {"cell": {"a": 6.14, "c": 14.852}, "sites": [["Ba", "6c", 0, 0, 0.2517], ["La", "3a", 0, 0, 0], ["Sb", "3b", 0, 0, 0.5], ["O", "18f", 0.031, 0.4669, 0.2441]], "relaxed_in": "r²SCAN", "starting_structure": "a calculated one from the Materials Project"}, "values": {"host_band_gap_eV": 5.85, "stable_charges": null, "transition_levels": [{"charges": "+1/-1", "above_valence_band_eV": null, "below_conduction_band_eV": null}]}, "ground_state": {"method": "r²SCAN", "program": "our DFT code", "energy_above_hull_meV_per_atom": 0, "magnetic_order": "none"}, "notes_on_the_results": {"notes": ["As the Fermi level rises through the gap, the defect's charge seems to go from +1 to −1. (+1/−1) isn't settled: at a charge of 0, the study in r²SCAN, with self-interaction taken out, traps its hole, and the hybrid binds it less than that study does, and by under 0.6 eV if at all, on a structure from that study. Whatever that state's energy, the charges +1 and −1 cross 0.69 eV above the valence-band top and 5.16 eV below the conduction-band bottom, so the acceptor level is at least that deep. The charge of +1 may not be stable at all, since the state at a charge of 0 may lie lower.", "Counting from the valence-band top, the study from r²SCAN's energies, in the same gap, has (+1/0) unsettled at 0.37 eV; (0/−1) at 0.88 eV. That study's energy at a charge of 0 isn't plain r²SCAN's, whose self-interaction tends to spread a carrier. The trapped hole's energy is taken from its orbital, as calculated in the same structure without that carrier.", "At a charge of −1, it has 12 O at 2.90 to 3.38 Å, where Ba had 12 O at 2.78 to 3.37 Å. At a charge of +1, it has 12 O at 2.71 to 3.54 Å, where Ba had 12 O at 2.78 to 3.37 Å, and lies 0.3 Å off the site, and one O atom has moved 0.9 Å towards the defect's site, and two O have formed a bond of 1.52 Å.", "With self-interaction taken out, the study in r²SCAN traps a hole 0.88 eV from the valence-band top, at a charge of 0. Methods can differ by half an eV or more on such a carrier, even on one structure.", "Much of the conduction-band bottom lies on La, whose 4f levels r²SCAN misplaces, so the defect's levels are less sure than usual.", "These further numbers aren't settled. A state at a charge of 0 isn't counted, since a carrier is bound less than in r²SCAN with its self-interaction taken out. If it is counted, then by HSE06's own states, at +1, 0 and −1, the metastable (0/−1) lies 0.58 eV above the valence-band top.", "HSE06 often makes so wide a gap too narrow, by a few tenths of an eV or, in the widest, by over 2 eV, so levels may lie further from one edge or both than is given, and one just inside the true gap may be missed."]}, "run_times": {"this_property": ["Our DFT code, r²SCAN single point (10 atoms, 4×4×4 k-mesh): 7 s on 4 vCPUs (AMD EPYC).", "Our DFT code, HSE06 single point with band energies (10 atoms, 3×3×3 k-mesh, bands at 1 k-point): 16 s on 16 vCPUs (AMD EPYC).", "Our DFT code, r²SCAN single point with band energies (10 atoms, 5×5×5 k-mesh, bands at 4 k-points): 10 s on 4 vCPUs (AMD EPYC).", "Our DFT code, r²SCAN DFPT Γ-point phonons, permittivity and Born charges with their ground state (10 atoms, 4×4×4 k-mesh, further k-points of its own for the field's response): 22 s on 16 vCPUs (AMD EPYC).", "pydefect, finite-size charge corrections, 20 runs: 2 to 3 s each on 4 vCPUs, summing to 45 s.", "Its runs, timed or not, include those on the perfect crystal, and the semilocal search for the defect's structures."]}}